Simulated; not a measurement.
{"formula": "MgO", "space_group": "Fm-3m", "property": "relaxed structure and ground state", "method": {"name": "r²SCAN0", "program": "dft", "in_general": "The crystal is relaxed with density functional theory in a plane-wave PAW code, using r²SCAN0, a hybrid of r²SCAN with a quarter of exact exchange, with spin. DFT starts from a learned potential's guess (PET-MAD or PET-OMat) where that lies near the starting structure, and from the starting structure too where the guess goes far. A few collinear magnetic orders are tried wherever a moment survives, and the relaxation keeps the starting symmetry unless such an order lowers it. All this is at 0 K, for perfectly ordered crystals, without zero-point energy, spin–orbit coupling, a Hubbard U or long-range dispersion forces. Here r²SCAN relaxes each crystal first and searches its magnetic orders. r²SCAN0 then relaxes it again on a coarser k-mesh, and its energy is corrected to the usual mesh by the change that r²SCAN shows between the two. In HSE06, where we tested it, that leaves an error of about 2 meV per atom in an insulator, and up to 20 in a metal. Where both functionals give a crystal no moments and a gap of over 0.15 eV, and r²SCAN shows that the coarser mesh displaces its structure, that is corrected in the same way."}, "values": {"volume_Å3_per_atom": 9.09, "density_g_per_cm3": 3.68, "formation_energy_eV_per_atom": -3.016, "band_gap_eV": 8.11, "least_direct_gap_eV": 8.11, "magnetic_order": "none"}, "structure": {"cell": {"a": 4.175}, "sites": [["Mg", "4a", 0, 0, 0], ["O", "4b", 0.5, 0.5, 0.5]], "relaxed_in": "r²SCAN0", "starting_structure": "a measured one from the Crystallography Open Database", "before_relaxation": {"space_group": "Fm-3m", "cell": {"a": 4.212}, "sites": [["Mg", "4a", 0, 0, 0], ["O", "4b", 0.5, 0.5, 0.5]]}}, "measured": ["Measured at 298 K: a = 4.212 Å (Fiquet et al., Physics and Chemistry of Minerals, 1999; COD 9006768). The relaxed volume is 2.6% smaller."], "notes_on_the_results": {"notes": ["Relaxed MgO: space group Fm-3m, 2 atoms in the primitive cell, 9.09 Å³ per atom, 3.68 g/cm³", "Neighbours: Mg has 6 O at 2.09 Å [MgO₆ octahedron]. O has 6 Mg at 2.09 Å. The shortest Mg–Mg distance is 2.95 Å.", "Formation energy: −3.016 eV per atom, from hcp Mg (space group P6_3/mmc) and O₂ molecules.", "Magnetism: no moments.", "r²SCAN had relaxed the crystal to 9.29 Å³ per atom.", "Band gap (r²SCAN0): 8.11 eV, direct, at Γ. On this structure r²SCAN's gap is 5.90 eV, and direct."]}, "run_times": {"this_calculation": ["r²SCAN single point, 4 runs (2 atoms): from 1 s (8×8×8 k-mesh, spin-polarised) to 1 s (6×6×6 k-mesh) on 4 vCPUs (Intel Xeon), summing to 4 s.", "r²SCAN relaxation (2 atoms, 8×8×8 k-mesh, 4 steps): 2 s on 4 vCPUs (Intel Xeon).", "r²SCAN0 relaxation (2 atoms, 6×6×6 k-mesh, 4 steps): 6 s on 16 vCPUs (Intel Xeon).", "r²SCAN single point with band energies, 2 runs (2 atoms, 8×8×8 k-mesh): 1 s (bands at 108 k-points) and 3 s (bands at 2 k-points) on 4 vCPUs (Intel Xeon).", "r²SCAN0 single point (2 atoms, 7×7×7 k-mesh): 4 s on 16 vCPUs (Intel Xeon).", "Together these used 3.3 vCPU-minutes."]}}